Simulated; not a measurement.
{"formula": "Si(PO4)(OH)", "space_group": "C2/c", "property": "Seebeck coefficient against doping and temperature", "of": {"carriers": "electrons"}, "method": {"name": "Boltzmann equation at a constant relaxation time, on HSE06's bands with spin–orbit coupling, as our own script fitted them to its levels and r²SCAN's", "program": "The DFT code and BoltzTraP2 26.3.1", "known_error": "In our only tests with gaps over 1 eV in r²SCAN, on three oxides and TiCoSb, whose gaps reach 2.2 eV, it fell short of all 14 measured coefficients, typically by a third."}, "notes": ["BoltzTraP2 interpolated the bands from 297 k-points that symmetry leaves distinct, and misses further points near the edges by about 1 meV.", "Each mass is that of one parabolic band with as many electrons and the same conductivity or Seebeck coefficient.", "The values without an axis are for grains of all orientations side by side. In so low a symmetry the axes are the conductivity's principal ones, which are found anew at each doping and temperature.", "While one sign of carrier conducts, the coefficient depends on how the relaxation time changes with energy, and not on its length. The second set of values has scattering in proportion to the density of states, which in doped crystals missed measurements by more, nearly always falling short, and sometimes had the wrong sign.", "The highest power factor is sought among the dopings of 10¹⁷ to 10²¹ per cm³ that give the coefficient the carriers' own sign, and leave the Fermi level within 0.5 eV of the gap.", "Doping only moves the Fermi level in the static crystal's bands, which is crude at 10²¹ per cm³. Phonon drag and polarons are left out, and whether the crystal can be so doped or so heated isn't calculated.", "The remaining notes are on the crystal's structure and ground state.", "The gap in r²SCAN is typically 20 to 30% too narrow, by our tests."], "caution": "Some of these results are doubtful; see the notes after them.", "values": {"net_doping_per_cm3": [1e+18, 1e+19, 1e+20, 1e+21], "seebeck_coefficient_microvolt_per_K": {"300 K": [-399, -209, -66, null], "600 K": [-489, -294, -121, null], "900 K": [-543, -346, -162, null]}, "seebeck_coefficient_with_scattering_by_density_of_states_microvolt_per_K": {"300 K": [-349, -166, -43, null], "600 K": [-441, -247, -84, null], "900 K": [-492, -297, -119, null]}, "seebeck_coefficient_by_axis_microvolt_per_K": {"best conducting": {"300 K": [-400, -210, -67, null], "600 K": [-491, -295, -122, null], "900 K": [-545, -348, -165, null]}, "second": {"300 K": [-399, -208, -66, null], "600 K": [-489, -293, -120, null], "900 K": [-542, -345, -161, null]}, "third": {"300 K": [-399, -209, -66, null], "600 K": [-489, -293, -120, null], "900 K": [-542, -345, -161, null]}}, "conductivity_over_relaxation_time_1e18_per_ohm_m_s": {"300 K": [0.058, 0.57, 5.5, null], "600 K": [0.056, 0.56, 5.4, null], "900 K": [0.055, 0.55, 5.3, null]}, "conductivity_over_relaxation_time_by_axis_1e18_per_ohm_m_s": {"best conducting": {"300 K": [0.061, 0.61, 5.9, null], "600 K": [0.06, 0.6, 5.9, null], "900 K": [0.059, 0.59, 5.8, null]}, "second": {"300 K": [0.057, 0.57, 5.4, null], "600 K": [0.055, 0.55, 5.3, null], "900 K": [0.054, 0.54, 5.2, null]}, "third": {"300 K": [0.055, 0.54, 5.2, null], "600 K": [0.053, 0.53, 5.1, null], "900 K": [0.051, 0.51, 5.0, null]}}, "fermi_level_above_the_conduction_band_bottom_eV": {"300 K": [-0.05, 0.02, 0.16, null], "600 K": [-0.16, -0.04, 0.14, null], "900 K": [-0.29, -0.11, 0.12, null]}, "conductivity_mass_in_electron_masses": {"300 K": [0.49, 0.49, 0.51, null], "600 K": [0.5, 0.5, 0.52, null], "900 K": [0.52, 0.52, 0.53, null]}, "seebeck_mass_in_electron_masses": {"300 K": [0.48, 0.48, 0.49, null], "600 K": [0.48, 0.49, 0.49, null], "900 K": [0.49, 0.49, 0.49, null]}, "highest_power_factor_over_relaxation_time_1e10_W_per_m_K2_s": {"300 K": 2.9, "600 K": 8.0, "900 K": 14}, "doping_at_that_power_factor_per_cm3": {"300 K": 3e+19, "600 K": 8e+19, "900 K": 1e+20}, "seebeck_coefficient_at_that_power_factor_microvolt_per_K": {"300 K": -129, "600 K": -136, "900 K": -136}, "gap_of_these_bands_eV": 7.91}, "structure": {"cell": {"a": 6.854, "b": 6.91, "c": 6.86, "beta": 119.65}, "sites": [["H", "4e", 0, 0.5248, 0.25], ["Si", "4c", 0.25, 0.25, 0], ["P", "4e", 0, 0.12, 0.25], ["O", "4e", 0, 0.6655, 0.25], ["O", "8f", 0.1022, 0.2566, 0.1504], ["O", "8f", 0.1793, 0.0089, 0.9317]], "relaxed_in": "r²SCAN", "starting_structure": "a calculated one from the Materials Project"}, "ground_state": {"method": "r²SCAN", "program": "dft", "energy_above_hull_meV_per_atom": 16, "magnetic_order": "none"}, "notes_on_the_results": {"notes": ["The bands are r²SCAN's, corrected by a fit to HSE06's own levels at 47 k-points. Near the edges the fit misses a point that is left out of it by about 2 meV, on average.", "The bands have a gap of 7.91 eV, against a gap of 6.72 eV in r²SCAN with spin–orbit coupling.", "Within 0.3 eV of their bottom, the conduction bands have minima at Γ (one valley).", "A null Seebeck coefficient at one doping is where the Fermi level would lie over 0.5 eV beyond the gap, which wasn't calculated.", "The remaining notes are on the crystal's structure and ground state.", "The crystal's relaxation began in space group P2_1/c with 32 atoms in the primitive cell, and ended within 0.03 Å of the higher symmetry of space group C2/c."]}, "run_times": {"this_property": ["r²SCAN+SOC single point with band energies, 6 runs (16 atoms, 64 k-points): from 6 s (bands at 15 k-points) to 29 s (bands at 78 k-points) on 16 vCPUs, summing to 91 s.", "Gaussian-process model of a hybrid's correction to the bands, 3 runs: 1 s each on 4 vCPUs (AMD EPYC), summing to 3 s.", "HSE06+SOC single point with band energies, 2 runs (16 atoms, 45 k-points, light settings): 39 s (bands at 14 k-points) and 51 s (bands at 18 k-points) on 16 vCPUs (AMD EPYC).", "BoltzTraP2, band interpolation and Boltzmann transport (16 atoms, 7 bands, 297 irreducible k-points): 6 s on 4 vCPUs (AMD EPYC).", "BoltzTraP2, band interpolation and search for valleys (16 atoms, 7 bands, 297 irreducible k-points): 3 s on 4 vCPUs (AMD EPYC).", "Together these used 49 vCPU-minutes."]}}